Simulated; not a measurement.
{"formula": "Ba2Pd3In4Sn", "space_group": "P-4m2", "property": "orbital make-up of the electronic states", "method": {"name": "r²SCAN, with Löwdin's projections of the states", "program": "our DFT code", "known_error": "In our tests on 61 crystals, our DFT code and VASP agreed within 0.05 eV on a centre and 1 point on a share nine times in ten, but another choice of orbitals often changes a share by 10 to 60% of itself, and typically moves a centre by 0.1 eV, or by 0.3 for an early metal's d and 0.7 for a metal's p."}, "notes": ["Our DFT code projects the states on free atoms' orbitals, made orthogonal by Löwdin's method, and our own script averages over energy, so counts and shares are approximate.", "A shell's centre is the mean energy of the middle 80% of its filled states, over all its element's atoms, and its marks are the means around their 10% and 90% points. Its count includes its share of the bonds, so a formally empty shell has one too.", "Energies are from the Fermi level, and states are counted down to −12 eV, or −17 for Ba 5p, In 5s, In 5p, Sn 5s and Sn 5p. A shell may have gaps between its marks, so its centre is a mean and needn't be a level. Weight in a distant band can pull a mark far out, and the centre too.", "Densities of states are of both spins, and are converged to about 5%, except beside narrow peaks and in dips. Those at the Fermi level are averaged over about 0.1 eV, so beside a steep edge they take in its tail.", "The rest of the states lies in shells that aren't named, such as most elements' outer s, or in no orbital, as between the atoms. Most metals' empty p shells aren't projected on, so their neighbours' counts and shares take in part of that weight.", "The empty d shell of Ba is projected on for the shares, and not for the counts.", "The d shell of Ba is wide enough to take in part of the neighbours' states, so its weight at the Fermi level can be too high.", "These states are calculated without spin–orbit coupling, which would split Ba 5p, In 5p and Sn 5p."], "values": {"filled_shells": {"Ba 5p": {"electrons_per_atom": 5.9, "centre_eV": -13.71, "lower_mark_eV": -13.8, "upper_mark_eV": -13.2}, "Pd 4d": {"electrons_per_atom": 9.4, "centre_eV": -2.81, "lower_mark_eV": -3.8, "upper_mark_eV": -1.8}, "In 5s": {"electrons_per_atom": 1.3, "centre_eV": -5.45, "lower_mark_eV": -7.9, "upper_mark_eV": -1.4}, "In 5p": {"electrons_per_atom": 2.2, "centre_eV": -2.51, "lower_mark_eV": -7.2, "upper_mark_eV": -0.3}, "Sn 5s": {"electrons_per_atom": 1.3, "centre_eV": -7.55, "lower_mark_eV": -9.2, "upper_mark_eV": -2.8}, "Sn 5p": {"electrons_per_atom": 2.9, "centre_eV": -3.01, "lower_mark_eV": -6.6, "upper_mark_eV": -0.7}}, "states_at_the_fermi_level_per_eV_per_atom": 0.59, "mean_states_per_eV_per_atom_in_ranges_from_the_fermi_level": {"−1.5 to 0 eV": 0.46, "−0.3 to 0 eV": 0.58, "0 to 0.3 eV": 0.59, "0 to 1.5 eV": 0.44}, "shares_at_the_fermi_level_percent": {"In 5p": 50, "Ba 5d": 22, "Pd 4d": 11, "In 5s": 4, "Sn 5p": 4, "Sn 5s": 1, "the rest": 8}, "states_at_the_fermi_level_per_eV_per_atom_of_its_element": {"Ba 5d": 0.66, "Pd 4d": 0.23, "In 5s": 0.06, "In 5p": 0.74, "Sn 5s": 0.054, "Sn 5p": 0.22}}, "structure": {"cell": {"a": 4.754, "c": 11.419}, "sites": [["Ba", "2g", 0, 0.5, 0.2522], ["Pd", "1a", 0, 0, 0], ["Pd", "2g", 0, 0.5, 0.6205], ["In", "1c", 0.5, 0.5, 0.5], ["In", "1d", 0, 0, 0.5], ["In", "2g", 0, 0.5, 0.8577], ["Sn", "1b", 0.5, 0.5, 0]], "relaxed_in": "r²SCAN", "starting_structure": "a calculated one from the Alexandria database"}, "ground_state": {"method": "r²SCAN", "program": "our DFT code", "energy_above_hull_meV_per_atom": 61, "magnetic_order": "none"}, "notes_on_the_results": {"notes": ["Within 1.5 eV of the Fermi level the density of states, per eV and atom and averaged over about 0.1 eV, is highest (0.60) at +0.25 eV. Within 1.5 eV of the Fermi level it is lowest (0.33) at +0.95 eV."]}, "run_times": {"this_property": ["Our DFT code, r²SCAN single point with density of states, 2 runs (10 atoms, 192 k-points, 1,176-point k-mesh for the density of states): 36 to 50 s each on 16 vCPUs (AMD EPYC).", "Of these, the runs added for the analysis of the shells (methods run: r²SCAN) used 13 vCPU-minutes.", "Of these, the runs added for the analysis of the Fermi level (methods run: r²SCAN) used 9.6 vCPU-minutes.", "A calculation may also rest on runs that weren't added for it."]}}